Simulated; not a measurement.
{"subject": "Diffusion of Sn along the (20-21)[1-210] symmetric tilt boundary of Ru (hcp)", "series": ["Solutes and the host's own atoms diffusing along the (20-21)[1-210] symmetric tilt boundary of Ru (hcp), in which the moving element changes", "Diffusion of Sn along grain boundaries of Ru (hcp), in which the boundary changes", "Diffusion of Sn along the (20-21)[1-210] symmetric tilt boundary of metals, in which the host changes"], "method": "Plane-wave PAW r²SCAN, at a cutoff of 450 eV, with no spin–orbit coupling, zero-point energy, tunnelling or entropy. The periodic cell has 132 sites and one defect, 8.1 Å from its images. Its size is fixed, as are the atoms at its second boundary, 12.5 Å away. The perfect crystal's cell has 96 sites, and meshes that are about as dense. A learned potential proposed the defect's forms and the hops between them, some of several atoms at once, within about 4.5 Å of the boundary. An optimiser of ours then relaxed on r²SCAN's forces the forms that might be lowest, and the forms and saddles of the lowest routes, aiming at 0.03 eV/Å, on 5 k-points and with a Gaussian smearing of 0.25 eV. Those runs had no spin. It passed by those of the host's hops that the potential, corrected by the case's DFT results, put about 0.3 eV or more under their route's top. Hops in which atoms pass from site to site in a ring round the cell were left out. Each relaxed hop was traced from end to end, in steps that move no atom by more than about 1 Å, so a short one may have no points but its ends and its top. No frequencies were calculated. Each energy is a single point on 33 k-points, with a search for lower electronic states, extrapolated from a smearing of 0.15 eV. There the program solves a few k-points and interpolates to the rest, and the search's trials take a coarser mesh. The other methods are such single points on r²SCAN's deciding structures, on 33 k-points, scaled to their own volume of Ru: PBEsol (360 eV, lengths × 0.9954) and RPBE (360 eV, lengths × 1.0116). Lengths, charges and moments are r²SCAN's. A route is a chain of hops that carries Sn on without end, at least partly along the named direction, and its migration barrier is its highest point over that defect's lowest form. A guest and its vacancy or extra atom travel together, within about half the cell's width, so routes on which they part are left out. Each activation energy counts from the lowest state in its own cell, so where the boundary binds the mover it can have a higher one than the crystal and still carry more. An activation energy adds the cost of forming that defect from the lowest state of Sn in the same cell, with the host's atoms taken from or given to the perfect crystal.", "known_errors": "In random cases without a gap, a second search, twice as hard and on another potential, changed the easiest direction's value by 0.03 eV on average (2% of the mean value), and by over 0.1 eV in 4 of 32, and the other direction's by 0.02 eV on average (1% of the mean value), and by over 0.1 eV in 3 of 32. In tests, mostly of metals' grain boundaries, a new search in a cell of about twice the area changed the easiest direction's value by 0.15 eV on average (8% of the mean value), and by over 0.1 eV in 7 of 12, and the other direction's by 0.13 eV on average (6% of the mean value), and by over 0.1 eV in 3 of 11. One ordered boundary or interface at 0 K isn't a real one, which is more disordered and has many routes.", "lab_check": "This sort missed its lab check, of activation energies in metals. Differences between guests in one metal were off by 0.41 eV, or 148% of their measured size. Differences between metals' self-diffusion were off by 0.50 eV, or 54% of their measured size. Most guests' measurements are of the triple product, which includes segregation, and were compared with the route's top over the guest in the perfect crystal. The median of three of our higher-energy boundaries stood for a polycrystal. Each was taken in its easiest direction, though a real polycrystal needs the harder ones too.", "clean_boundary": {"method": "r²SCAN", "crystal": "hcp", "disorientation_deg": 30.73, "energy_J_m2": 1.03, "excess_volume_A": 0.12, "work_of_separation_J_m2": 5.5, "roomiest_hole_radius_A": 2.03, "roomiest_hole_radius_in_the_bulk_A": 1.89, "repeat_in_coincidence_cells": 1, "found_by": "A search of 1,447 trials on interatomic potentials, ranked by the learned PET-MAD, varied the grains' slide, the boundary's number of atoms and its repeat, at the crystal's composition. r²SCAN relaxed the lowest candidates, and this is the lowest of those that ended soundly, or the simplest that ties with it."}, "in_the_perfect_crystal": [{"defect": "Sn on a site", "searched": {"PET-MAD": {"starts": 5, "forms": 1}, "r²SCAN": {"forms": 1}}, "forms": [{"form": "A", "Sn": {"neighbours_A": {"Ru": [2.72, 2.72, 2.72, 2.72, 2.72, 2.72, 2.76, 2.76, 2.76, 2.76, 2.76, 2.77]}, "next_atom_beyond_those_A": 3.78, "Voronoi_volume_A3": 14.5, "from_the_nearest_Ru_site_A": 0.0, "Bader_charge_e": 0.64}, "over_the_lowest_form_eV": {"r²SCAN": 0.0}}], "lowest_form_over_the_lowest_state_of_Sn_here_eV": {"r²SCAN": 0.0, "PBEsol": 0.0, "RPBE": 0.0}}, {"defect": "Sn in place of Ru, with one Ru vacancy", "searched": {"PET-MAD": {"starts": 40, "forms": 8, "paths": 30}, "r²SCAN": {"forms": 3, "paths": 3, "further_tops_looked_at": 3}}, "forms": [{"form": "A", "Sn": {"neighbours_A": {"Ru": [2.66, 2.66, 2.69, 2.69, 2.76, 2.76, 2.77, 2.82, 2.82, 2.83, 2.83]}, "next_atom_beyond_those_A": 3.67, "Voronoi_volume_A3": 16.1, "from_the_nearest_Ru_site_A": 0.16, "Bader_charge_e": 0.6}, "emptiest_Ru_site_before_it_was_emptied": {"neighbours_A": {"Ru": [2.64, 2.64, 2.64, 2.64, 2.64, 2.64, 2.7, 2.7, 2.7, 2.7, 2.7, 2.7]}, "next_atom_beyond_those_A": 3.78, "Voronoi_volume_A3": 13.5}, "nearest_atom_to_that_site_now_A": 2.48, "Sn_to_that_A": 2.48, "over_the_lowest_form_eV": {"r²SCAN": 0.0}}, {"form": "B", "Sn": {"neighbours_A": {"Ru": [2.68, 2.68, 2.7, 2.71, 2.71, 2.73, 2.77, 2.77, 2.81, 2.82, 2.9]}, "next_atom_beyond_those_A": 3.67, "Voronoi_volume_A3": 16.0, "from_the_nearest_Ru_site_A": 0.13, "Bader_charge_e": 0.59}, "emptiest_Ru_site_before_it_was_emptied": {"neighbours_A": {"Ru": [2.64, 2.64, 2.64, 2.64, 2.64, 2.64, 2.7, 2.7, 2.7, 2.7, 2.7, 2.7]}, "next_atom_beyond_those_A": 3.78, "Voronoi_volume_A3": 13.5}, "nearest_atom_to_that_site_now_A": 2.57, "Sn_to_that_A": 2.57, "over_the_lowest_form_eV": {"r²SCAN": 0.1}}], "lowest_form_over_the_lowest_state_of_Sn_here_eV": {"r²SCAN": 2.25, "PBEsol": 2.44, "RPBE": 2.1}, "main_hops": [{"hop": 1, "between_forms": ["B", "B"], "atoms_that_move_A": [["Sn", 2.44]], "Sn_at_the_top": {"neighbours_A": {"Ru": [2.46, 2.52, 2.52, 2.59, 2.9, 2.9, 2.91, 2.91]}, "next_atom_beyond_those_A": 3.49, "Voronoi_volume_A3": 17.8, "Bader_charge_e": 0.67}, "top_over_its_two_ends_eV": {"r²SCAN": [0.96, 0.96]}, "top_over_the_lowest_form_eV": {"r²SCAN": 1.06}}, {"hop": 2, "between_forms": ["B", "one that isn't listed"], "atoms_that_move_A": [["Ru", 2.6]], "Ru_at_the_top": {"neighbours_A": {"Ru": [2.38, 2.44, 2.44, 2.54, 2.79, 2.79, 2.84, 2.84]}, "next_atom_beyond_those_A": 3.42, "Voronoi_volume_A3": 16.8, "Bader_charge_e": 0.08}, "top_over_the_lowest_form_eV": {"r²SCAN": 2.52}}, {"hop": 3, "between_forms": ["B", "B"], "atoms_that_move_A": [["Ru", 2.8]], "Ru_at_the_top": {"neighbours_A": {"Ru": [2.35, 2.48, 2.48, 2.79, 2.79, 2.79, 2.79], "Sn": [2.63]}, "next_atom_beyond_those_A": 3.43, "Voronoi_volume_A3": 16.9, "Bader_charge_e": -0.01}, "top_over_its_two_ends_eV": {"r²SCAN": [2.44, 2.44]}, "top_over_the_lowest_form_eV": {"r²SCAN": 2.53}}], "lowest_route_in_any_direction": {"hops_in_a_repeat": 5, "repeat_A": 2.7, "highest_hop": 3, "migration_barrier_eV": {"r²SCAN": 2.53, "PBEsol": 2.62, "RPBE": 2.34}}}, {"defect": "Sn as an interstitial, or on a site beside an interstitial Ru atom", "not_calculated": "The learned potential put this defect's forms, and any routes that it found, over 1 eV above another's."}], "at_the_boundary": [{"defect": "Sn on a site", "searched": {"PET-MAD": {"starts": 25, "forms": 9}, "r²SCAN": {"forms": 1}}, "forms": [{"form": "A", "Sn": {"height_A": 0.0, "neighbours_A": {"Ru": [2.74, 2.74, 2.75, 2.75, 2.75, 2.76, 2.84, 2.84, 2.85, 2.85, 2.85, 2.85]}, "next_atom_beyond_those_A": 3.82, "Voronoi_volume_A3": 15.7, "from_the_nearest_Ru_site_A": 0.05, "Bader_charge_e": 0.6}, "over_the_lowest_form_eV": {"r²SCAN": 0.0}}], "lowest_form_over_the_lowest_state_of_Sn_here_eV": {"r²SCAN": 0.0, "PBEsol": 0.0, "RPBE": 0.0}}, {"defect": "Sn in place of Ru, with one Ru vacancy", "searched": {"PET-MAD": {"starts": 198, "forms": 174, "paths": 296}, "r²SCAN": {"forms": 17, "paths": 14, "further_tops_looked_at": 6}}, "forms": [{"form": "A", "Sn": {"height_A": 0.0, "neighbours_A": {"Ru": [2.66, 2.85, 2.85, 2.85, 2.85, 2.98, 2.98, 2.98, 2.99]}, "next_atom_beyond_those_A": 3.34, "Voronoi_volume_A3": 18.9, "from_the_nearest_Ru_site_A": 1.18, "Bader_charge_e": 0.58}, "emptiest_Ru_site_before_it_was_emptied": {"height_A": 1.18, "neighbours_A": {"Ru": [2.35, 2.59, 2.59, 2.62, 2.62, 2.66, 2.66, 2.7, 2.7, 2.73]}, "next_atom_beyond_those_A": 3.58, "Voronoi_volume_A3": 13.9}, "nearest_atom_to_that_site_now_A": 1.18, "Sn_to_that_A": 1.18, "over_the_lowest_form_eV": {"r²SCAN": 0.0}}, {"form": "B", "Sn": {"height_A": 2.21, "neighbours_A": {"Ru": [2.65, 2.7, 2.7, 2.72, 2.76, 2.8, 2.82, 2.83, 2.83, 2.88, 2.92]}, "next_atom_beyond_those_A": 3.7, "Voronoi_volume_A3": 16.5, "from_the_nearest_Ru_site_A": 0.2, "Bader_charge_e": 0.55}, "emptiest_Ru_site_before_it_was_emptied": {"height_A": 1.18, "neighbours_A": {"Ru": [2.35, 2.59, 2.59, 2.62, 2.62, 2.66, 2.66, 2.7, 2.7, 2.73]}, "next_atom_beyond_those_A": 3.58, "Voronoi_volume_A3": 13.9}, "nearest_atom_to_that_site_now_A": 2.17, "Sn_to_that_A": 2.41, "over_the_lowest_form_eV": {"r²SCAN": 0.89}}, {"form": "C", "Sn": {"height_A": 1.2, "neighbours_A": {"Ru": [2.49, 2.64, 2.64, 2.65, 2.71, 2.73, 2.73, 2.77, 2.97]}, "next_atom_beyond_those_A": 3.41, "Voronoi_volume_A3": 16.4, "from_the_nearest_Ru_site_A": 0.13, "Bader_charge_e": 0.57}, "emptiest_Ru_site_before_it_was_emptied": {"height_A": 1.18, "neighbours_A": {"Ru": [2.35, 2.59, 2.59, 2.62, 2.62, 2.66, 2.66, 2.7, 2.7, 2.73]}, "next_atom_beyond_those_A": 3.58, "Voronoi_volume_A3": 13.9}, "nearest_atom_to_that_site_now_A": 2.2, "Sn_to_that_A": 2.58, "over_the_lowest_form_eV": {"r²SCAN": 1.01}}, {"form": "D", "Sn": {"height_A": 1.32, "neighbours_A": {"Ru": [2.69, 2.69, 2.71, 2.71, 2.72, 2.74, 2.74, 2.75, 2.8, 2.8]}, "next_atom_beyond_those_A": 3.63, "Voronoi_volume_A3": 16.5, "from_the_nearest_Ru_site_A": 0.1, "Bader_charge_e": 0.54}, "emptiest_Ru_site_before_it_was_emptied": {"height_A": 2.2, "neighbours_A": {"Ru": [2.63, 2.63, 2.64, 2.64, 2.64, 2.66, 2.66, 2.7, 2.7, 2.72, 2.72, 2.75]}, "next_atom_beyond_those_A": 3.77, "Voronoi_volume_A3": 13.5}, "nearest_atom_to_that_site_now_A": 2.53, "Sn_to_that_A": 2.56, "over_the_lowest_form_eV": {"r²SCAN": 1.26}}, {"form": "E", "Sn": {"height_A": 1.19, "neighbours_A": {"Ru": [2.62, 2.68, 2.69, 2.7, 2.73, 2.77, 2.79, 2.8, 2.82, 2.84]}, "next_atom_beyond_those_A": 3.54, "Voronoi_volume_A3": 16.5, "from_the_nearest_Ru_site_A": 0.19, "Bader_charge_e": 0.56}, "emptiest_Ru_site_before_it_was_emptied": {"height_A": 0.0, "neighbours_A": {"Ru": [2.64, 2.64, 2.66, 2.66, 2.66, 2.66, 2.66, 2.66, 2.66, 2.66, 2.7, 2.7]}, "next_atom_beyond_those_A": 3.72, "Voronoi_volume_A3": 13.4}, "nearest_atom_to_that_site_now_A": 2.49, "Sn_to_that_A": 2.49, "over_the_lowest_form_eV": {"r²SCAN": 1.45}}, {"form": "F", "Sn": {"height_A": 1.17, "neighbours_A": {"Ru": [2.5, 2.66, 2.67, 2.68, 2.68, 2.69, 2.72, 2.77, 2.79, 2.8]}, "next_atom_beyond_those_A": 3.57, "Voronoi_volume_A3": 15.1, "from_the_nearest_Ru_site_A": 0.05, "Bader_charge_e": 0.56}, "emptiest_Ru_site_before_it_was_emptied": {"height_A": 1.18, "neighbours_A": {"Ru": [2.35, 2.59, 2.59, 2.62, 2.62, 2.66, 2.66, 2.7, 2.7, 2.73]}, "next_atom_beyond_those_A": 3.58, "Voronoi_volume_A3": 13.9}, "nearest_atom_to_that_site_now_A": 2.1, "Sn_to_that_A": 3.57, "over_the_lowest_form_eV": {"r²SCAN": 1.45}}], "lowest_form_over_the_lowest_state_of_Sn_here_eV": {"r²SCAN": 1.24, "PBEsol": 1.23, "RPBE": 1.07}, "main_hops": [{"hop": 1, "between_forms": ["A", "F"], "atoms_that_move_A": [["Ru", 2.71], ["Sn", 1.17]], "Sn_at_the_top": {"height_A": 1.15, "neighbours_A": {"Ru": [2.48, 2.62, 2.63, 2.68, 2.68, 2.71, 2.73, 2.76, 2.8, 2.88]}, "next_atom_beyond_those_A": 3.45, "Voronoi_volume_A3": 15.2, "Bader_charge_e": 0.6}, "top_over_its_two_ends_eV": {"r²SCAN": [2.25, 0.8]}, "top_over_the_lowest_form_eV": {"r²SCAN": 2.25}}, {"hop": 2, "between_forms": ["B", "C"], "atoms_that_move_A": [["Ru", 2.8], ["Sn", 2.35]], "Sn_at_the_top": {"height_A": 1.17, "neighbours_A": {"Ru": [2.49, 2.61, 2.62, 2.64, 2.65, 2.72, 2.77, 2.8, 2.81]}, "next_atom_beyond_those_A": 3.34, "Voronoi_volume_A3": 15.4, "Bader_charge_e": 0.55}, "top_over_its_two_ends_eV": {"r²SCAN": [2.13, 2.01]}, "top_over_the_lowest_form_eV": {"r²SCAN": 3.02}}, {"hop": 3, "between_forms": ["one that isn't listed", "one that isn't listed"], "atoms_that_move_A": [["Ru", 2.71]], "Ru_at_the_top": {"height_A": 0.55, "neighbours_A": {"Ru": [2.34, 2.36, 2.64, 2.74, 2.97, 2.98, 3.04], "Sn": [2.59]}, "next_atom_beyond_those_A": 3.38, "Voronoi_volume_A3": 17.3, "Bader_charge_e": -0.04}, "top_over_the_lowest_form_eV": {"r²SCAN": 3.39}}, {"hop": 4, "between_forms": ["D", "E"], "atoms_that_move_A": [["Ru", 2.67]], "Ru_at_the_top": {"height_A": 1.17, "neighbours_A": {"Ru": [2.43, 2.45, 2.59, 2.61, 2.72], "Sn": [2.6]}, "next_atom_beyond_those_A": 3.0, "Voronoi_volume_A3": 17.1, "Bader_charge_e": -0.02}, "top_over_its_two_ends_eV": {"r²SCAN": [2.15, 1.97]}, "top_over_the_lowest_form_eV": {"r²SCAN": 3.42}}], "lowest_route_along_[1-210]": {"hops_in_a_repeat": 5, "repeat_A": {"[1-210]": 2.7, "[10-1-4]": 0.0}, "highest_hop": 1, "migration_barrier_eV": {"r²SCAN": 2.25, "PBEsol": 2.4, "RPBE": 2.17}}, "lowest_route_along_[10-1-4]": {"hops_in_a_repeat": 15, "repeat_A": {"[1-210]": 1.35, "[10-1-4]": 8.84}, "highest_hop": 4, "migration_barrier_eV": {"r²SCAN": 3.42, "PBEsol": 3.69, "RPBE": 3.26}}}, {"defect": "Sn as an interstitial, or on a site beside an interstitial Ru atom", "not_calculated": "The learned potential put this defect's forms, and any routes that it found, over 1 eV above another's."}], "result": {"in the perfect crystal": {"carried_in_r²SCAN_by": "Sn in place of Ru, with one Ru vacancy", "activation_energy_eV": {"r²SCAN": 4.78, "PBEsol": 5.06, "RPBE": 4.44}}, "along [1-210]": {"carried_in_r²SCAN_by": "Sn in place of Ru, with one Ru vacancy", "activation_energy_eV": {"r²SCAN": 3.5, "PBEsol": 3.64, "RPBE": 3.25}}, "along [10-1-4]": {"carried_in_r²SCAN_by": "Sn in place of Ru, with one Ru vacancy", "activation_energy_eV": {"r²SCAN": 4.66, "PBEsol": 4.93, "RPBE": 4.33}}, "segregation_energy_eV_negative_if_bound": {"r²SCAN": -1.01, "PBEsol": -1.03, "RPBE": -0.95}, "easiest_top_over_the_lowest_state_in_the_perfect_crystal_eV": {"r²SCAN": 2.49, "PBEsol": 2.6, "RPBE": 2.29}, "easiest_direction_less_the_perfect_crystal_eV": {"r²SCAN": -1.29, "PBEsol": -1.42, "RPBE": -1.2}, "agreement": "The methods agree on the sign. In r²SCAN, PBEsol and RPBE the activation energy is lower along the boundary. They span 0.22 eV, or 15% of the largest.", "with_the_segregation_energy_counted": {"about": "That difference plus the segregation energy is the change in the activation energy of the flux of Sn, while it's dilute and in equilibrium with the perfect crystal. A strongly bound one soon fills its sites, and then gains less.", "easiest_direction_less_the_perfect_crystal_eV": {"r²SCAN": -2.3, "PBEsol": -2.45, "RPBE": -2.15}, "agreement": "The methods agree on the sign. In r²SCAN, PBEsol and RPBE that flux has a lower activation energy along the boundary. They span 0.30 eV, or 12% of the largest."}, "log10_rates": {"about": "The common logarithm of (kT/h) exp(−E/kT), per second, with that activation energy as E. The prefactor is assumed, and entropies and correlation are left out, so it may be off by a few powers of ten.", "at_100_C": {"easiest direction": {"r²SCAN": -34.4, "PBEsol": -36.3, "RPBE": -31.0, "spread": 5.3}, "perfect crystal": {"r²SCAN": -51.7, "PBEsol": -55.4, "RPBE": -47.1, "spread": 8.3}}, "at_400_C": {"easiest direction": {"r²SCAN": -13.1, "PBEsol": -14.1, "RPBE": -11.2, "spread": 2.9}, "perfect crystal": {"r²SCAN": -22.6, "PBEsol": -24.7, "RPBE": -20.1, "spread": 4.6}}}}, "structures": {"of": "Sn in place of Ru, with one Ru vacancy, at the boundary, relaxed in r²SCAN", "cell_A": [[8.1123, 0.0, 0.0], [-4.0562, 8.8405, 0.0], [0.0, 0.0, 25.0707]], "boundary_at_z_A": 12.54, "symbols": "Ru Ru Ru Ru Ru Ru Ru Ru Ru Ru Ru Ru Ru Ru Ru Ru Ru Ru Ru Ru Ru Ru Ru Ru Ru Ru Ru Ru Ru Ru Ru Ru Ru Ru Ru Ru Ru Ru Ru Ru Ru Ru Ru Ru Ru Ru Ru Ru Ru Ru Ru Ru Ru Ru Ru Ru Ru Ru Ru Ru Ru Ru Ru Ru Ru Ru Ru Ru Ru Ru Ru Ru Ru Ru Ru Ru Ru Ru Ru Ru Ru Ru Ru Ru Ru Ru Ru Ru Ru Ru Ru Ru Ru Ru Ru Ru Ru Ru Ru Ru Ru Ru Ru Ru Ru Ru Ru Ru Ru Ru Ru Ru Ru Ru Ru Ru Ru Ru Ru Ru Ru Ru Ru Ru Ru Ru Ru Ru Ru Ru Sn", "lowest_form_A": [[1.35, 8.22, 0.0], [1.35, 1.65, 0.0], [1.35, 4.11, 1.18], [0.0, 6.35, 1.33], [0.0, 6.35, 23.74], [1.35, 4.11, 23.9], [4.06, 8.22, 0.0], [4.06, 1.65, 0.0], [4.06, 4.11, 1.18], [2.7, 6.35, 1.33], [2.7, 6.35, 23.74], [4.06, 4.11, 23.9], [6.76, 8.22, 0.0], [6.76, 1.65, 0.0], [6.76, 4.11, 1.18], [5.41, 6.35, 1.33], [5.41, 6.35, 23.74], [6.76, 4.11, 23.9], [1.35, 0.0, 2.21], [0.0, 2.25, 2.37], [-0.0, 4.71, 3.39], [1.35, 6.99, 3.52], [-0.0, 0.61, 4.49], [1.36, 2.86, 4.67], [1.35, 5.35, 5.62], [0.0, 7.6, 5.81], [1.35, 1.23, 6.73], [0.0, 3.49, 6.92], [-0.0, 5.97, 7.9], [1.35, 8.22, 8.08], [-0.0, 1.86, 9.02], [1.34, 4.13, 9.16], [1.33, 6.59, 10.21], [-0.0, 8.83, 10.35], [1.33, 2.47, 11.2], [-0.0, 0.6, 12.54], [-0.0, 7.26, 12.54], [1.33, 2.47, 13.87], [-0.0, 8.83, 14.72], [1.33, 6.59, 14.86], [1.34, 4.13, 15.91], [-0.0, 1.86, 16.05], [1.35, 8.22, 16.99], [-0.0, 5.97, 17.17], [0.0, 3.49, 18.15], [1.35, 1.23, 18.34], [0.0, 7.6, 19.26], [1.35, 5.35, 19.45], [1.36, 2.86, 20.4], [-0.0, 0.61, 20.58], [1.35, 6.99, 21.55], [-0.0, 4.71, 21.68], [-0.0, 2.25, 22.7], [1.35, 0.0, 22.86], [4.05, 0.0, 2.21], [2.7, 2.25, 2.37], [2.7, 4.71, 3.4], [4.06, 6.99, 3.52], [2.7, 0.61, 4.49], [4.06, 2.86, 4.67], [4.05, 5.35, 5.63], [2.7, 7.61, 5.81], [4.05, 1.22, 6.74], [2.69, 3.5, 6.95], [2.7, 5.98, 7.88], [4.06, 8.22, 8.06], [2.7, 1.85, 9.02], [4.06, 4.12, 9.15], [4.05, 6.61, 10.15], [2.7, 8.83, 10.33], [4.05, 2.48, 11.2], [2.73, 4.73, 11.36], [2.68, 0.65, 12.54], [2.7, 7.2, 12.53], [2.74, 4.73, 13.71], [4.05, 2.48, 13.87], [2.7, 8.83, 14.74], [4.05, 6.61, 14.92], [4.06, 4.12, 15.92], [2.7, 1.85, 16.05], [4.06, 8.22, 17.02], [2.7, 5.98, 17.19], [2.69, 3.5, 18.12], [4.06, 1.22, 18.33], [2.7, 7.61, 19.26], [4.05, 5.35, 19.44], [4.06, 2.86, 20.4], [2.7, 0.61, 20.58], [4.06, 6.99, 21.55], [2.7, 4.71, 21.68], [2.7, 2.25, 22.7], [4.05, 0.0, 22.86], [6.76, 0.0, 2.21], [5.41, 2.25, 2.37], [5.41, 4.71, 3.4], [6.76, 6.99, 3.52], [5.4, 0.61, 4.49], [6.76, 2.86, 4.67], [6.76, 5.35, 5.62], [5.41, 7.61, 5.81], [6.76, 1.23, 6.74], [5.42, 3.5, 6.95], [5.41, 5.98, 7.88], [6.76, 8.22, 8.08], [5.4, 1.85, 9.02], [6.77, 4.13, 9.16], [6.78, 6.58, 10.21], [5.41, 8.83, 10.33], [6.77, 2.47, 11.2], [5.37, 4.73, 11.36], [5.43, 0.65, 12.54], [5.4, 7.2, 12.54], [5.38, 4.73, 13.72], [6.77, 2.47, 13.87], [5.41, 8.83, 14.74], [6.78, 6.59, 14.86], [6.77, 4.13, 15.91], [5.41, 1.85, 16.05], [6.76, 8.22, 16.99], [5.41, 5.98, 17.19], [5.42, 3.5, 18.12], [6.76, 1.23, 18.33], [5.41, 7.61, 19.26], [6.76, 5.35, 19.45], [6.76, 2.86, 20.4], [5.41, 0.61, 20.58], [6.76, 6.99, 21.55], [5.41, 4.71, 21.67], [5.41, 2.25, 22.7], [6.76, 0.0, 22.86], [-0.0, 4.6, 12.53]], "top_of_the_easiest_route_A": [[1.35, 8.22, 0.0], [1.35, 1.65, 0.0], [1.35, 4.11, 1.18], [0.0, 6.35, 1.33], [0.0, 6.35, 23.74], [1.35, 4.11, 23.9], [4.06, 8.22, 0.0], [4.06, 1.65, 0.0], [4.06, 4.11, 1.18], [2.7, 6.35, 1.33], [2.7, 6.35, 23.74], [4.06, 4.11, 23.9], [6.76, 8.22, 0.0], [6.76, 1.65, 0.0], [6.76, 4.11, 1.18], [5.41, 6.35, 1.33], [5.41, 6.35, 23.74], [6.76, 4.11, 23.9], [1.34, -0.0, 2.21], [-0.01, 2.24, 2.37], [-0.01, 4.71, 3.39], [1.34, 6.99, 3.52], [-0.02, 0.61, 4.48], [1.34, 2.86, 4.66], [1.33, 5.34, 5.62], [-0.02, 7.6, 5.81], [1.32, 1.22, 6.73], [-0.02, 3.48, 6.93], [-0.03, 5.96, 7.9], [1.32, 8.21, 8.06], [-0.04, 1.84, 9.02], [1.34, 4.1, 9.15], [1.35, 6.6, 10.19], [-0.03, 8.79, 10.34], [1.32, 2.43, 11.22], [0.01, 0.62, 12.54], [0.02, 7.24, 12.56], [1.43, 2.42, 13.89], [0.02, 8.86, 14.75], [1.42, 6.7, 14.97], [1.41, 4.12, 15.96], [0.04, 1.86, 16.05], [1.38, 8.28, 17.05], [0.04, 5.99, 17.19], [0.04, 3.51, 18.13], [1.38, 1.23, 18.34], [0.02, 7.62, 19.27], [1.38, 5.36, 19.45], [1.37, 2.87, 20.41], [0.02, 0.62, 20.58], [1.36, 7.0, 21.55], [0.01, 4.72, 21.68], [0.01, 2.25, 22.7], [1.36, 0.01, 22.87], [4.05, -0.0, 2.21], [2.7, 2.24, 2.37], [2.69, 4.71, 3.39], [4.04, 6.99, 3.52], [2.68, 0.6, 4.49], [4.04, 2.86, 4.66], [4.03, 5.34, 5.62], [2.68, 7.6, 5.81], [4.02, 1.21, 6.73], [2.67, 3.48, 6.94], [2.67, 5.96, 7.89], [4.03, 8.22, 8.07], [2.67, 1.83, 9.02], [4.0, 4.1, 9.17], [3.99, 6.56, 10.22], [2.67, 8.81, 10.34], [4.02, 2.45, 11.21], [2.7, 4.66, 11.61], [2.69, 0.61, 12.55], [2.67, 7.16, 12.58], [0.89, 4.82, 13.62], [4.04, 2.51, 13.85], [2.74, 8.88, 14.74], [4.05, 6.59, 14.88], [4.07, 4.14, 15.91], [2.74, 1.86, 16.08], [4.08, 8.23, 17.01], [2.74, 5.99, 17.2], [2.74, 3.5, 18.16], [4.08, 1.24, 18.34], [2.73, 7.62, 19.27], [4.09, 5.36, 19.45], [4.08, 2.87, 20.41], [2.72, 0.62, 20.58], [4.07, 7.0, 21.55], [2.72, 4.72, 21.68], [2.71, 2.25, 22.7], [4.06, 0.01, 22.87], [6.75, -0.0, 2.21], [5.4, 2.24, 2.37], [5.39, 4.71, 3.39], [6.75, 6.98, 3.52], [5.39, 0.6, 4.49], [6.74, 2.86, 4.66], [6.73, 5.34, 5.62], [5.38, 7.6, 5.81], [6.73, 1.22, 6.73], [5.37, 3.48, 6.93], [5.37, 5.97, 7.88], [6.73, 8.22, 8.05], [5.36, 1.82, 9.0], [6.68, 4.09, 9.1], [6.67, 6.63, 10.14], [5.36, 8.81, 10.34], [6.7, 2.39, 11.19], [5.26, 4.7, 11.39], [5.39, 0.65, 12.56], [5.4, 7.19, 12.56], [5.36, 4.74, 13.73], [6.84, 2.54, 13.84], [5.44, 8.77, 14.76], [6.84, 6.56, 14.85], [6.82, 4.15, 15.88], [5.45, 1.88, 16.03], [6.79, 8.21, 17.0], [5.44, 5.98, 17.19], [5.44, 3.51, 18.1], [6.79, 1.25, 18.34], [5.43, 7.62, 19.26], [6.78, 5.36, 19.44], [6.78, 2.87, 20.41], [5.43, 0.62, 20.58], [6.77, 7.0, 21.55], [5.42, 4.72, 21.68], [5.42, 2.25, 22.7], [6.76, 0.01, 22.87], [-0.18, 4.7, 11.38]]}, "run_times": ["search for forms and paths on the learned potential PET-MAD, 17 runs (95 to 132 atoms): 2 to 2,326 s each on 8 vCPUs (AMD EPYC, Intel Xeon).", "search for forms and paths on the learned potential PET-MAD, 2 runs (131 to 133 atoms): 981 to 5,081 s each on 16 vCPUs (AMD EPYC, Intel Xeon).", "force constants on the learned potential PET-MAD, from which DFT's optimiser starts, 12 runs (131 to 132 atoms): 43 to 169 s each on 8 vCPUs (AMD EPYC, Intel Xeon).", "r²SCAN relaxations of forms, paths and saddles in the DFT code, 15 runs (131 to 132 atoms): 11 to 122 s each on one H100.", "r²SCAN single point, with a search for lower electronic states, in the DFT code, 11 runs (131 to 132 atoms): 47 to 74 s each on one H100.", "PBEsol stresses of the perfect crystal, for its lattice, in the DFT code (2 atoms): 13 s on 16 vCPUs (AMD EPYC).", "PBEsol single point, with a search for lower electronic states, in the DFT code, 5 runs (131 to 132 atoms): 22 to 34 s each on one H100.", "RPBE stresses of the perfect crystal, for its lattice, in the DFT code (2 atoms): 13 s on 16 vCPUs (AMD EPYC).", "RPBE single point, with a search for lower electronic states, in the DFT code, 5 runs (131 to 132 atoms): 22 to 24 s each on one H100.", "r²SCAN single point, with a search for lower electronic states, in the DFT code (132 atoms): 42 s on one H200.", "PBEsol single point, with a search for lower electronic states, in the DFT code (132 atoms): 19 s on one H200.", "RPBE single point, with a search for lower electronic states, in the DFT code (132 atoms): 22 s on one H200.", "r²SCAN relaxations of forms, paths and saddles in the DFT code, 7 runs (95 to 96 atoms): 186 to 568 s each on 8 vCPUs (AMD EPYC, AMD EPYC 9755).", "r²SCAN single point, with a search for lower electronic states, in the DFT code, 7 runs (95 to 96 atoms): 676 to 1,143 s each on 8 vCPUs (AMD EPYC, AMD EPYC 9755).", "PBEsol single point, with a search for lower electronic states, in the DFT code, 5 runs (95 to 96 atoms): 238 to 513 s each on 8 vCPUs (AMD EPYC, AMD EPYC 9755).", "RPBE single point, with a search for lower electronic states, in the DFT code, 5 runs (95 to 96 atoms): 251 to 523 s each on 8 vCPUs (AMD EPYC, AMD EPYC 9755)."]}